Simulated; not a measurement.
{"formula": "Ba3Fe2O6", "space_group": "I4/mmm", "property": "refractive index and optical absorption", "method": {"name": "r²SCAN+U by independent particles, moved to HSE06's gap, without excitons, local fields, phonons or spin–orbit coupling", "program": "dft", "known_error": "We have no test on magnets, and in our tests on 54 other crystals with direct gaps over 1.2 eV, it missed the refractive index measured below the gap by 3% on average."}, "notes": ["In a magnet one shift for all transitions is crude, and those within an ion's own shell, which colour many such crystals, are missing.", "The onsets share the error of HSE06's gap. In our tests on 44 magnetic insulators of 3d metals, HSE06 missed the measured gap, mostly an edge of absorption, by 0.7 eV on average, and was usually too wide.", "The remaining notes are on the crystal's structure and ground state.", "In our tests on oxides, the gap in r²SCAN with a U missed measured ones by 0.5 eV on average, and was about as often too wide as too narrow.", "r²SCAN+U can choose the wrong magnetic order, or give one to a crystal that really has none."], "structure": {"cell": {"a": 4.003, "c": 21.476}, "sites": [["Ba", "2a", 0, 0, 0], ["Ba", "4e", 0, 0, 0.1809], ["Fe", "4e", 0, 0, 0.3963], ["O", "4e", 0, 0, 0.3083], ["O", "8g", 0, 0.5, 0.0872]], "relaxed_in": "r²SCAN+U (U = 2.5 eV on Fe)", "starting_structure": "a calculated one, made by putting other elements into a structure from the Materials Project or the Crystallography Open Database and relaxing it with the learned potential PET-OMat"}, "values": {"refractive_index_at_long_wavelengths": 2.08, "electronic_permittivity": 4.31, "refractive_index_at_589_nm": 2.15, "refractive_index_at_589_nm_by_polarisation": {"across c": 2.17, "along c": 2.11}, "birefringence_at_long_wavelengths": 0.044, "birefringence_at_589_nm": 0.064, "abbe_number": 18, "onset_of_direct_absorption_at_1_per_μm_eV": 3.65, "onset_above_band_gap_eV": 0.63, "onset_of_direct_absorption_at_10_per_μm_eV": 3.96, "direct_absorption_at_589_nm_per_μm": 0, "efficiency_of_an_ideal_solar_cell_0.5_μm_thick_by_direct_absorption_percent": 0.7}, "ground_state": {"method": "r²SCAN+U", "program": "dft", "energy_above_hull_meV_per_atom": 0, "magnetic_order": "antiferromagnetic"}, "notes_on_the_results": {"notes": ["Every transition is moved up by 1.04 eV, which makes the least direct gap 3.17 eV, as in HSE06. The band gap in HSE06 is 3.01 eV, and without phonons nothing is absorbed between the two.", "The transition across r²SCAN+U's least direct gap is forbidden or nearly so: its Kane energy 2|p|²/m is under 0.01 eV. The first transition at that point whose mean Kane energy is 1 eV or more lies 1.24 eV higher.", "Direct absorption that is under 1 per μm, but can still matter in a thick piece, begins at the least direct gap of 3.17 eV.", "Some polarisation reaches 1 per μm at 3.59 eV, and at 3.75 eV all of them do, a spread of 0.17 eV. By axis, it is first reached at 3.59 eV across c and 3.75 eV along c. In between, the strongest absorption falls back to 1.2 per μm, at 3.70 eV.", "Up to 10 eV, the mean ε₂, smoothed, has peaks of 3.3 at 4.3 eV, 5.4 at 5.1 eV, 2.6 at 6.6 eV and 4.4 at 9.2 eV.", "Sunlight (AM1.5G) offers 1.8 mA/cm² above the band gap of 3.01 eV, of which a film 500 nm thick on a mirror, with no reflection at its front, absorbs 0.3 by direct transitions. With only the radiative loss of a perfect absorber with that gap, a film's efficiency would be 0.7%."]}, "run_times": {"this_property": ["HSE06 single point with band energies (22 atoms, 20 k-points, bands at 4 k-points, spin-polarised): 31 s on 16 vCPUs (AMD EPYC).", "r²SCAN+U single point with independent-particle optics, 2 runs (22 atoms, 128 k-points, spin-polarised): 44 s (1 k-point for the optics, 83 empty bands) and 60 min (122 empty bands) on 16 vCPUs (AMD EPYC).", "Together these used 16 vCPU-hours."]}}